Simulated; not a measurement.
{"material": "amorphous Al₀.₆Ba₀.₄O₁.₃ on Si", "family": "amorphous insulators on silicon, germanium and other cubic channels", "design": {"channel": "Si", "host": "Al", "guest": "Ba", "share": 0.4, "nitrogen": 0}, "what": "one periodic stack of amorphous Al₀.₆Ba₀.₄O₁.₃ and Si(001), with two interfaces", "formula": "Al30Ba20O81Si88", "method": "A stack is periodic, with two abrupt interfaces on Si(001), and has no native oxide, interlayer, hydrogen or fixed charge. The insulator has just enough extra anions to take the electrons of the faces' cut bonds. The insulator was melted and quenched between the faces by the learned potential PET-MAD, with every mass set to 25 u, under restraints that keep the channel whole, its back bonds free of anions, the anions apart and the film unpolarised. Then r²SCAN relaxed it for up to about eight steps at one k-point, with the channel's inner planes held, and lined up the two sides by the potentials at their atoms. The insulator's edges are medians over 6 cells of the glass alone, which PET-MAD quenched and r²SCAN relaxed. They are from PBE0 with 1/ε∞ of exact exchange, in one snapshot of PET-MAD's zero-point and 300 K vibrations. The channel's edges are HSE06's at r²SCAN's lattice, with the valence edge raised as spin–orbit coupling raises r²SCAN's. The code is our DFT code, but for the channel's lattice and spin–orbit shift and the glass's ε∞, which are VASP's.", "check_against_measurements": {"summary": "This method failed its check, against internal photoemission from one group on 12 channels and photoemission from seven groups on silicon. Between channels, a change in the insulator's conduction edge over the channel's valence edge was 0.68 eV off (root mean square), where 0.5 was allowed and predicting no change gives 0.70. A change of insulator was 0.69 eV off for electrons, against 0.64, and 0.87 for holes, against 0.92. Without silica, both were about twice as far off as predicting no change. Against internal photoemission, the conduction edges of insulators other than silica lay 0.5 eV too low on silicon, on average, and 0.5 eV too high on germanium. Barriers for holes were 0.7 eV too high on average, and Al₂O₃'s and HfO₂'s on silicon 0.9 to 2.3 eV too high. Nine of the alloy channels weren't compared, SiGe among them. The channel's gap, which the barrier for electrons subtracts, is unchecked, as are the density, the permittivity and the bonds.", "properties": {}}, "caveats": ["The potential feels no long-range field, and it sets where the ions near the interface end up, and so the interface's dipole. Melting eight pairs again in r²SCAN moved their mean barriers by up to 0.7 eV, and the standard errors leave that out.", "A stack has a gap if r²SCAN gives it over 0.3 eV at its one k-point. The others are averaged in, and the mean is unsound if they are the majority.", "By our own rule, a cell is partly crystallised if its cations' strongest Bragg peak is over half a perfect crystal's. Glassy ones have 0.15 to 0.4 of it, and some lie between.", "The hybrid's gaps of these glasses can miss those of real films by about 2 eV either way. Silica's is 9.9 eV against a measured 8.9 (Afanas'ev and Stesmans, 2000)."], "why_null": "On silicon, melts by this potential put the conduction edges of Al₂O₃, AlN and ZrO₂ 0.9 to 1.7 eV below those from internal photoemission, so such melts' barriers are left null where the cations are mostly Al or mostly Zr.", "against_photoemission": "This very pair wasn't compared. In the check's Al₂O₃ on Si, the insulator's conduction edge over the channel's valence edge is 1.37 eV below the median of 4 series of measurements (whose values span 0.6 eV), and the barrier for holes is 1.87 eV above the median of 6 series of measurements (whose values span 1.0 eV). This design may miss by another amount.", "this_stack": {"electron_barrier_ev": null, "hole_barrier_ev": null, "r2scan_gap_at_one_k_point_ev": 1.17}, "mean_of_all_stacks": {"electron_barrier_ev": null, "hole_barrier_ev": null, "percent_with_a_gap": 100.0}, "partly_crystallised": false, "strongest_bragg_peak_of_the_cations": 0.234, "mean_atom_of_the_channel_faces": {"bonds_to_insulator_anions": 2.0, "bonds_to_insulator_cations": 0.062, "bonds_along_the_face": 0.0, "share_with_under_four_bonds": 0.0}, "largest_force_left_ev_angstrom": 0.217, "quench_ps": 13.8, "structure_from_learned_potential": {"lattice_angstrom": [[10.88, 0.0, 0.0], [0.0, 10.88, 0.0], [0.0, 0.0, 33.623]], "sites_fractional": [["Si", 0.9799, 0.9822, 0.4048], ["Si", 0.2706, 0.2738, 0.4041], ["Si", 0.9742, 0.4775, 0.4047], ["Si", 0.265, 0.7781, 0.4091], ["Si", 0.4817, 0.9893, 0.4036], ["Si", 0.7655, 0.2579, 0.4033], ["Si", 0.4765, 0.4896, 0.4027], ["Si", 0.7756, 0.7702, 0.4122], ["Si", 0.1241, 0.3776, 0.3652], ["Si", 0.3761, 0.1307, 0.3636], ["Si", 0.1245, 0.8759, 0.3655], ["Si", 0.3676, 0.6336, 0.3657], ["Si", 0.6224, 0.3748, 0.3648], ["Si", 0.8732, 0.1196, 0.3634], ["Si", 0.63, 0.8734, 0.3682], ["Si", 0.8713, 0.6274, 0.3661], ["Si", 0.0013, 0.2486, 0.3243], ["Si", 0.2482, 0.0022, 0.3242], ["Si", 0.0004, 0.7485, 0.3247], ["Si", 0.2487, 0.5026, 0.3244], ["Si", 0.5015, 0.2511, 0.323], ["Si", 0.7463, 0.9967, 0.3239], ["Si", 0.5031, 0.751, 0.3254], ["Si", 0.7481, 0.5027, 0.3244], ["Si", 0.125, 0.125, 0.2831], ["Si", 0.375, 0.375, 0.2831], ["Si", 0.125, 0.625, 0.2831], ["Si", 0.375, 0.875, 0.2831], ["Si", 0.625, 0.125, 0.2831], ["Si", 0.875, 0.375, 0.2831], ["Si", 0.625, 0.625, 0.2831], ["Si", 0.875, 0.875, 0.2831], ["Si", 0.0, 0.0, 0.2427], ["Si", 0.25, 0.25, 0.2427], ["Si", 0.0, 0.5, 0.2427], ["Si", 0.25, 0.75, 0.2427], ["Si", 0.5, 0.0, 0.2427], ["Si", 0.75, 0.25, 0.2427], ["Si", 0.5, 0.5, 0.2427], ["Si", 0.75, 0.75, 0.2427], ["Si", 0.125, 0.375, 0.2022], ["Si", 0.375, 0.125, 0.2022], ["Si", 0.125, 0.875, 0.2022], ["Si", 0.375, 0.625, 0.2022], ["Si", 0.625, 0.375, 0.2022], ["Si", 0.875, 0.125, 0.2022], ["Si", 0.625, 0.875, 0.2022], ["Si", 0.875, 0.625, 0.2022], ["Si", 0.0, 0.25, 0.1618], ["Si", 0.25, 0.0, 0.1618], ["Si", 0.0, 0.75, 0.1618], ["Si", 0.25, 0.5, 0.1618], ["Si", 0.5, 0.25, 0.1618], ["Si", 0.75, 0.0, 0.1618], ["Si", 0.5, 0.75, 0.1618], ["Si", 0.75, 0.5, 0.1618], ["Si", 0.125, 0.125, 0.1213], ["Si", 0.375, 0.375, 0.1213], ["Si", 0.125, 0.625, 0.1213], ["Si", 0.375, 0.875, 0.1213], ["Si", 0.625, 0.125, 0.1213], ["Si", 0.875, 0.375, 0.1213], ["Si", 0.625, 0.625, 0.1213], ["Si", 0.875, 0.875, 0.1213], ["Si", 0.0013, 0.0033, 0.0807], ["Si", 0.2489, 0.2516, 0.0821], ["Si", 0.0021, 0.499, 0.0801], ["Si", 0.2546, 0.7472, 0.0789], ["Si", 0.4986, 0.0019, 0.0823], ["Si", 0.7493, 0.2553, 0.0787], ["Si", 0.5008, 0.5023, 0.0784], ["Si", 0.7519, 0.7492, 0.0832], ["Si", 0.1379, 0.3828, 0.0397], ["Si", 0.3691, 0.1208, 0.043], ["Si", 0.1301, 0.8774, 0.0407], ["Si", 0.3866, 0.635, 0.0344], ["Si", 0.6243, 0.3777, 0.0356], ["Si", 0.8883, 0.1415, 0.0393], ["Si", 0.6375, 0.8874, 0.0454], ["Si", 0.8702, 0.6233, 0.0419], ["Si", 0.0375, 0.2416, 0.9977], ["Si", 0.2347, 0.0159, 0.998], ["Si", 0.9766, 0.7733, 0.0067], ["Si", 0.2855, 0.4779, 0.9956], ["Si", 0.4777, 0.2513, 0.0013], ["Si", 0.7815, 0.9921, 0.0053], ["Si", 0.5408, 0.766, 0.999], ["Si", 0.7274, 0.5339, 0.9969], ["O", 0.5271, 0.3216, 0.7281], ["O", 0.4286, 0.1977, 0.8638], ["O", 0.0474, 0.7381, 0.889], ["Al", 0.7179, 0.1158, 0.5615], ["Ba", 0.4725, 0.2663, 0.5676], ["Al", 0.2449, 0.1087, 0.7238], ["Al", 0.3952, 0.2728, 0.7009], ["O", 0.2841, 0.9857, 0.756], ["O", 0.9404, 0.5148, 0.7628], ["Ba", 0.7527, 0.4816, 0.4715], ["Ba", 0.2979, 0.7504, 0.9238], ["Al", 0.5663, 0.1187, 0.8538], ["O", 0.2265, 0.2086, 0.5679], ["Al", 0.3512, 0.5547, 0.5621], ["O", 0.5172, 0.5253, 0.4485], ["O", 0.0289, 0.4957, 0.6866], ["O", 0.9947, 0.3425, 0.5785], ["Al", 0.2144, 0.049, 0.5571], ["Al", 0.4404, 0.4792, 0.6434], ["O", 0.5074, 0.2903, 0.4885], ["O", 0.381, 0.3314, 0.6525], ["O", 0.2234, 0.7487, 0.722], ["O", 0.7173, 0.215, 0.6885], ["O", 0.8758, 0.8804, 0.9957], ["O", 0.5384, 0.0092, 0.817], ["Al", 0.3441, 0.8389, 0.7439], ["O", 0.2701, 0.7817, 0.633], ["O", 0.0288, 0.704, 0.804], ["O", 0.7715, 0.4767, 0.7016], ["O", 0.3784, 0.3575, 0.984], ["O", 0.0324, 0.0409, 0.4456], ["O", 0.4253, 0.7858, 0.785], ["Al", 0.271, 0.7968, 0.581], ["O", 0.7193, 0.9544, 0.6751], ["Al", 0.799, 0.8153, 0.6632], ["Al", 0.5925, 0.1584, 0.4764], ["O", 0.1387, 0.1305, 0.9902], ["O", 0.8839, 0.8753, 0.4215], ["Ba", 0.0085, 0.8933, 0.7468], ["Ba", 0.1471, 0.3494, 0.6377], ["O", 0.7886, 0.6113, 0.8325], ["O", 0.9103, 0.8567, 0.6267], ["Al", 0.0961, 0.7849, 0.8425], ["Al", 0.7251, 0.5453, 0.6544], ["O", 0.0122, 0.7331, 0.9616], ["Al", 0.0028, 0.301, 0.8374], ["O", 0.871, 0.3644, 0.4121], ["O", 0.7467, 0.2771, 0.5595], ["O", 0.3553, 0.5721, 0.6749], ["Al", 0.9301, 0.5737, 0.8117], ["Ba", 0.4649, 0.9639, 0.6389], ["Al", 0.3208, 0.7265, 0.6787], ["O", 0.0713, 0.9462, 0.8375], ["O", 0.2022, 0.0249, 0.5055], ["O", 0.6975, 0.7009, 0.6438], ["O", 0.2563, 0.7724, 0.8469], ["Ba", 0.9896, 0.8703, 0.5058], ["O", 0.9657, 0.9857, 0.9176], ["O", 0.6192, 0.0315, 0.8971], ["O", 0.7958, 0.0181, 0.7762], ["Ba", 0.3109, 0.0055, 0.8293], ["Ba", 0.0954, 0.4918, 0.5149], ["O", 0.3266, 0.9516, 0.5743], ["O", 0.4916, 0.6965, 0.8633], ["Al", 0.5667, 0.0167, 0.9473], ["O", 0.7288, 0.0262, 0.9603], ["O", 0.8802, 0.7203, 0.6997], ["O", 0.841, 0.0632, 0.861], ["Ba", 0.1959, 0.5276, 0.7503], ["O", 0.348, 0.5421, 0.8076], ["Al", 0.7437, 0.1023, 0.6509], ["O", 0.2246, 0.7454, 0.4533], ["Ba", 0.5913, 0.0462, 0.74], ["Ba", 0.6779, 0.624, 0.8992], ["Al", 0.4244, 0.4161, 0.4748], ["O", 0.7866, 0.4943, 0.9556], ["O", 0.2276, 0.2183, 0.4458], ["O", 0.4743, 0.5022, 0.5922], ["O", 0.997, 0.5288, 0.4483], ["O", 0.0774, 0.1947, 0.8674], ["O", 0.5191, 0.8618, 0.9609], ["Al", 0.9544, 0.8219, 0.9207], ["Ba", 0.4935, 0.373, 0.8068], ["O", 0.0471, 0.2339, 0.5057], ["Ba", 0.9423, 0.2564, 0.7227], ["O", 0.842, 0.5217, 0.5378], ["O", 0.9208, 0.2318, 0.8009], ["O", 0.2829, 0.9784, 0.9544], ["O", 0.8092, 0.4939, 0.6147], ["Al", 0.9267, 0.9986, 0.6013], ["O", 0.367, 0.3866, 0.422], ["O", 0.6398, 0.1068, 0.6096], ["O", 0.5197, 0.044, 0.4469], ["O", 0.7142, 0.2163, 0.4464], ["O", 0.7341, 0.7165, 0.454], ["O", 0.2356, 0.5263, 0.9534], ["O", 0.0576, 0.0548, 0.5739], ["O", 0.1286, 0.779, 0.5579], ["O", 0.7963, 0.8284, 0.9066], ["Al", 0.0022, 0.0489, 0.8702], ["O", 0.8933, 0.1176, 0.6345], ["O", 0.2147, 0.5225, 0.5868], ["O", 0.5046, 0.1575, 0.9637], ["O", 0.383, 0.112, 0.6935], ["O", 0.5924, 0.4538, 0.6589], ["O", 0.8267, 0.996, 0.5597], ["O", 0.6281, 0.6485, 0.9843], ["Al", 0.8426, 0.399, 0.5732], ["Ba", 0.6644, 0.8129, 0.8148], ["Ba", 0.0413, 0.6585, 0.6224], ["Al", 0.6513, 0.3586, 0.6969], ["Al", 0.3805, 0.6886, 0.8252], ["Ba", 0.6662, 0.6587, 0.5691], ["O", 0.6714, 0.2158, 0.8284], ["Al", 0.9095, 0.5628, 0.7144], ["Ba", 0.3934, 0.8723, 0.495], ["O", 0.3496, 0.4757, 0.5155], ["O", 0.0187, 0.2996, 0.955], ["Ba", 0.2691, 0.2236, 0.9216], ["O", 0.4328, 0.8305, 0.6999], ["O", 0.0925, 0.0908, 0.7125], ["O", 0.3775, 0.883, 0.415], ["O", 0.3897, 0.7122, 0.5564], ["Al", 0.8003, 0.129, 0.8135], ["Al", 0.128, 0.1348, 0.4748], ["O", 0.6094, 0.091, 0.5233], ["Al", 0.0619, 0.2165, 0.5564], ["Al", 0.7855, 0.9919, 0.9071], ["O", 0.0052, 0.4556, 0.8433], ["O", 0.2671, 0.2741, 0.734], ["Ba", 0.0064, 0.5082, 0.9245]]}, "structure_after_r2scan": {"lattice_angstrom": [[10.88, 0.0, 0.0], [0.0, 10.88, 0.0], [0.0, 0.0, 33.623]], "sites_fractional": [["Si", 0.9759, 0.9795, 0.4014], ["Si", 0.2607, 0.2697, 0.4049], ["Si", 0.9699, 0.4816, 0.4055], ["Si", 0.263, 0.7802, 0.4076], ["Si", 0.478, 0.9888, 0.4023], ["Si", 0.7634, 0.2595, 0.4043], ["Si", 0.4698, 0.4864, 0.4022], ["Si", 0.7695, 0.7683, 0.4088], ["Si", 0.1194, 0.3785, 0.3659], ["Si", 0.3699, 0.13, 0.3638], ["Si", 0.1228, 0.8753, 0.3635], ["Si", 0.3649, 0.6327, 0.3655], ["Si", 0.6199, 0.3742, 0.3654], ["Si", 0.8695, 0.1228, 0.3632], ["Si", 0.6261, 0.8751, 0.367], ["Si", 0.8686, 0.626, 0.3649], ["Si", 0.9999, 0.2491, 0.3242], ["Si", 0.2475, 0.0011, 0.3233], ["Si", 0.9989, 0.7465, 0.3238], ["Si", 0.2469, 0.5007, 0.3243], ["Si", 0.4991, 0.2495, 0.3234], ["Si", 0.7457, 0.9971, 0.3235], ["Si", 0.501, 0.7501, 0.3249], ["Si", 0.7464, 0.5002, 0.324], ["Si", 0.125, 0.125, 0.2831], ["Si", 0.375, 0.375, 0.2831], ["Si", 0.125, 0.625, 0.2831], ["Si", 0.375, 0.875, 0.2831], ["Si", 0.625, 0.125, 0.2831], ["Si", 0.875, 0.375, 0.2831], ["Si", 0.625, 0.625, 0.2831], ["Si", 0.875, 0.875, 0.2831], ["Si", 0.0, 0.0, 0.2427], ["Si", 0.25, 0.25, 0.2427], ["Si", 0.0, 0.5, 0.2427], ["Si", 0.25, 0.75, 0.2427], ["Si", 0.5, 0.0, 0.2427], ["Si", 0.75, 0.25, 0.2427], ["Si", 0.5, 0.5, 0.2427], ["Si", 0.75, 0.75, 0.2427], ["Si", 0.125, 0.375, 0.2022], ["Si", 0.375, 0.125, 0.2022], ["Si", 0.125, 0.875, 0.2022], ["Si", 0.375, 0.625, 0.2022], ["Si", 0.625, 0.375, 0.2022], ["Si", 0.875, 0.125, 0.2022], ["Si", 0.625, 0.875, 0.2022], ["Si", 0.875, 0.625, 0.2022], ["Si", 0.0, 0.25, 0.1618], ["Si", 0.25, 0.0, 0.1618], ["Si", 0.0, 0.75, 0.1618], ["Si", 0.25, 0.5, 0.1618], ["Si", 0.5, 0.25, 0.1618], ["Si", 0.75, 0.0, 0.1618], ["Si", 0.5, 0.75, 0.1618], ["Si", 0.75, 0.5, 0.1618], ["Si", 0.125, 0.125, 0.1213], ["Si", 0.375, 0.375, 0.1213], ["Si", 0.125, 0.625, 0.1213], ["Si", 0.375, 0.875, 0.1213], ["Si", 0.625, 0.125, 0.1213], ["Si", 0.875, 0.375, 0.1213], ["Si", 0.625, 0.625, 0.1213], ["Si", 0.875, 0.875, 0.1213], ["Si", 0.0011, 0.002, 0.0808], ["Si", 0.2495, 0.2495, 0.082], ["Si", 0.0028, 0.4972, 0.0801], ["Si", 0.2555, 0.7443, 0.0793], ["Si", 0.5008, 0.9996, 0.0823], ["Si", 0.7497, 0.2529, 0.0785], ["Si", 0.5013, 0.5, 0.0781], ["Si", 0.7532, 0.7473, 0.0831], ["Si", 0.1335, 0.3763, 0.0393], ["Si", 0.37, 0.1167, 0.0434], ["Si", 0.1292, 0.8733, 0.0418], ["Si", 0.3834, 0.6291, 0.0339], ["Si", 0.6233, 0.3732, 0.035], ["Si", 0.8843, 0.1345, 0.0386], ["Si", 0.6356, 0.8814, 0.0448], ["Si", 0.8696, 0.6192, 0.0418], ["Si", 0.0346, 0.2324, 0.9975], ["Si", 0.2352, 0.0109, 0.9995], ["Si", 0.9779, 0.7681, 0.0072], ["Si", 0.2809, 0.4677, 0.9956], ["Si", 0.4756, 0.2456, 0.0008], ["Si", 0.7804, 0.982, 0.0042], ["Si", 0.5378, 0.7574, 0.9993], ["Si", 0.7268, 0.5291, 0.9969], ["O", 0.5003, 0.2927, 0.7261], ["O", 0.4186, 0.1695, 0.8614], ["O", 0.0224, 0.7096, 0.8894], ["Al", 0.6887, 0.0983, 0.5621], ["Ba", 0.4414, 0.2471, 0.5661], ["Al", 0.2232, 0.0737, 0.7203], ["Al", 0.3706, 0.2428, 0.6974], ["O", 0.2707, 0.9586, 0.7548], ["O", 0.919, 0.4876, 0.7607], ["Ba", 0.7386, 0.4829, 0.4707], ["Ba", 0.2647, 0.7404, 0.9309], ["Al", 0.5524, 0.0839, 0.8511], ["O", 0.1915, 0.1855, 0.5691], ["Al", 0.3322, 0.5414, 0.5601], ["O", 0.5061, 0.5239, 0.4483], ["O", 0.0038, 0.4676, 0.6841], ["O", 0.9654, 0.3182, 0.5785], ["Al", 0.1859, 0.0257, 0.5572], ["Al", 0.4169, 0.4522, 0.6411], ["O", 0.5014, 0.2887, 0.4877], ["O", 0.3614, 0.3013, 0.6488], ["O", 0.1961, 0.7203, 0.7195], ["O", 0.699, 0.1914, 0.6883], ["O", 0.8772, 0.8727, 0.9932], ["O", 0.5224, 0.9615, 0.819], ["Al", 0.3177, 0.8071, 0.7426], ["O", 0.251, 0.7578, 0.6319], ["O", 0.0231, 0.6632, 0.8047], ["O", 0.7441, 0.4543, 0.7003], ["O", 0.3755, 0.3497, 0.9828], ["O", 0.0341, 0.0287, 0.4426], ["O", 0.3854, 0.7452, 0.7846], ["Al", 0.251, 0.781, 0.5799], ["O", 0.6937, 0.9302, 0.6754], ["Al", 0.7697, 0.7892, 0.6636], ["Al", 0.5856, 0.1567, 0.4762], ["O", 0.1399, 0.125, 0.9913], ["O", 0.88, 0.8716, 0.4172], ["Ba", 0.9863, 0.858, 0.7488], ["Ba", 0.1305, 0.3328, 0.6344], ["O", 0.773, 0.5828, 0.8301], ["O", 0.8681, 0.8196, 0.6217], ["Al", 0.083, 0.7473, 0.8437], ["Al", 0.6941, 0.5245, 0.6533], ["O", 0.0201, 0.7246, 0.9627], ["Al", 0.9903, 0.265, 0.8338], ["O", 0.8692, 0.366, 0.4141], ["O", 0.7218, 0.2587, 0.5601], ["O", 0.3234, 0.54, 0.6719], ["Al", 0.9146, 0.5403, 0.8103], ["Ba", 0.4507, 0.9282, 0.639], ["Al", 0.2969, 0.6962, 0.6773], ["O", 0.0579, 0.9078, 0.8358], ["O", 0.1941, 0.0117, 0.5047], ["O", 0.6608, 0.6804, 0.6454], ["O", 0.2434, 0.7336, 0.8525], ["Ba", 0.018, 0.8171, 0.4904], ["O", 0.9604, 0.9635, 0.9156], ["O", 0.611, 0.0152, 0.8969], ["O", 0.7787, 0.9766, 0.7747], ["Ba", 0.2954, 0.9709, 0.8288], ["Ba", 0.0795, 0.4489, 0.5141], ["O", 0.3051, 0.9366, 0.5749], ["O", 0.4904, 0.6302, 0.8525], ["Al", 0.5613, 0.0071, 0.9474], ["O", 0.7248, 0.0158, 0.9594], ["O", 0.8552, 0.6929, 0.6982], ["O", 0.8317, 0.0392, 0.8593], ["Ba", 0.1747, 0.4941, 0.7484], ["O", 0.314, 0.4986, 0.8081], ["Al", 0.7199, 0.0768, 0.6508], ["O", 0.2167, 0.7523, 0.4518], ["Ba", 0.5693, 0.0357, 0.7426], ["Ba", 0.6685, 0.6116, 0.8984], ["Al", 0.4147, 0.4113, 0.4739], ["O", 0.7852, 0.4885, 0.9553], ["O", 0.2139, 0.2205, 0.4475], ["O", 0.4475, 0.4795, 0.5907], ["O", 0.9922, 0.5386, 0.4488], ["O", 0.0716, 0.1603, 0.8625], ["O", 0.5121, 0.852, 0.9612], ["Al", 0.9422, 0.8024, 0.9224], ["Ba", 0.4995, 0.3738, 0.8163], ["O", 0.0254, 0.2113, 0.5054], ["Ba", 0.9321, 0.2214, 0.7174], ["O", 0.8277, 0.5058, 0.5374], ["O", 0.9096, 0.1936, 0.797], ["O", 0.2802, 0.9729, 0.9553], ["O", 0.7846, 0.4845, 0.6133], ["Al", 0.8952, 0.9661, 0.5981], ["O", 0.3612, 0.3814, 0.4208], ["O", 0.6127, 0.0873, 0.6105], ["O", 0.5166, 0.0445, 0.4453], ["O", 0.7106, 0.2152, 0.4471], ["O", 0.7302, 0.7134, 0.451], ["O", 0.2268, 0.5133, 0.9534], ["O", 0.0253, 0.0263, 0.5709], ["O", 0.1067, 0.7688, 0.5584], ["O", 0.7845, 0.8105, 0.9098], ["Al", 0.9927, 0.0173, 0.8672], ["O", 0.8699, 0.081, 0.634], ["O", 0.1912, 0.5053, 0.5826], ["O", 0.5038, 0.1511, 0.9633], ["O", 0.3652, 0.0804, 0.6918], ["O", 0.5668, 0.4271, 0.6579], ["O", 0.7847, 0.9695, 0.5603], ["O", 0.6266, 0.6421, 0.9839], ["Al", 0.8163, 0.383, 0.5729], ["Ba", 0.634, 0.7619, 0.8031], ["Ba", 0.0263, 0.6387, 0.6222], ["Al", 0.627, 0.3333, 0.696], ["Al", 0.3534, 0.6447, 0.8252], ["Ba", 0.6942, 0.6787, 0.5697], ["O", 0.6527, 0.1737, 0.8208], ["Al", 0.8855, 0.5336, 0.7123], ["Ba", 0.3967, 0.8769, 0.4966], ["O", 0.3299, 0.4626, 0.5134], ["O", 0.0147, 0.2805, 0.9533], ["Ba", 0.26, 0.2048, 0.9202], ["O", 0.4109, 0.7935, 0.6998], ["O", 0.0711, 0.0439, 0.7109], ["O", 0.3772, 0.881, 0.4149], ["O", 0.3682, 0.6993, 0.5545], ["Al", 0.7886, 0.0914, 0.8104], ["Al", 0.1179, 0.1223, 0.4747], ["O", 0.5817, 0.0802, 0.5225], ["Al", 0.0274, 0.1887, 0.5564], ["Al", 0.7754, 0.9727, 0.9062], ["O", 0.9846, 0.4186, 0.841], ["O", 0.2307, 0.2426, 0.7252], ["Ba", 0.999, 0.486, 0.9226]]}, "definitions": "The barrier for holes is the channel's valence edge less the insulator's, and that for electrons is the insulator's conduction edge less the channel's. By our own rule, the glass's valence edge passes over one filled level for every 20 anions, which in oxides usually puts it 0.2 to 0.7 eV under the highest, and with nitrogen can put it further. Its conduction edge passes over up to as many empty levels that are spread over fewer than ten atoms.", "run_times": ["r²SCAN and HSE06 on the channel's crystal in our DFT code (8 atoms): 26 s on 16 vCPUs (Intel Xeon).", "melt, quench and vibrations of the glass with PET-MAD, 6 runs (108 atoms): 1,023 to 2,710 s each on 4 vCPUs (AMD EPYC, Intel Xeon).", "r²SCAN relaxation of the glass in our DFT code, 6 runs (108 atoms): 114 to 522 s each on 16 vCPUs (AMD EPYC, Intel Xeon).", "levels of the glass in our DFT code, once with HSE06 and twice with dielectric-dependent PBE0, 6 runs (108 atoms): 257 to 480 s each on 16 vCPUs (Intel Xeon).", "melt and quench of the insulator on the channel with PET-MAD, 10 runs (219 atoms): 889 to 1,910 s each on 16 vCPUs (AMD EPYC, Intel Xeon).", "r²SCAN relaxation of the stack in our DFT code, 10 runs (219 atoms): 110 to 265 s each on 16 vCPUs (AMD EPYC, Intel Xeon)."]}